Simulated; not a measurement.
{"formula": "CePu4O10", "space_group": "I4/mmm", "property": "magnetic ground state among collinear orders", "method": {"name": "r²SCAN", "program": "dft", "known_error": "On compounds of Ce, Yb and the actinides in our tests, it told rightly whether a magnet has a net moment or is an antiferromagnet in 29 of 41, and gave moments to 30 of 43 that have no magnetic order."}, "notes": ["The moments are spins alone, and a site's is that within a sphere whose radius is about 0.4 of its atom's shortest bond.", "A label such as Pu1 counts that element's sites, in the structure's order.", "The values with spin–orbit coupling rest on a further run, with no atom moved and the spins started along c. All the others leave it out. A small change in an actinide's spin doesn't show that the coupling matters little.", "A partly filled 5f shell has several states in r²SCAN, and a calculation can end in one that is up to 0.1 eV per atom above the lowest, with another gap and another ranking of the magnetic orders.", "The moments on plutonium are the spins alone, without the orbital moment, which opposes the spin and is usually as large or larger. The real moments on plutonium, and their order, may be quite different, or they may vanish.", "r²SCAN puts the filled 5f levels of plutonium too high and the empty ones too low, so the real gap may be much wider than r²SCAN's, as it was by 1.5 to 2 eV in our tests of three dioxides."], "caution": "Some of these results are doubtful; see the notes after them.", "structure": {"cell": {"a": 3.818, "c": 27.15}, "sites": [["Ce", "2a", 0, 0, 0], ["Pu", "4e", 0, 0, 0.1998], ["Pu", "4e", 0, 0, 0.4], ["O", "4d", 0, 0.5, 0.25], ["O", "8g", 0, 0.5, 0.0506], ["O", "8g", 0, 0.5, 0.1499]], "relaxed_in": "r²SCAN", "starting_structure": "a guess, made by putting other elements into another crystal's structure, and relaxing or resizing it with learned potentials"}, "values": {"magnetic_order": "antiferromagnetic", "kind_of_order_is_decided_in_this_method": false, "net_moment_μB_per_formula_unit": 0.0, "site_moments_μB": {"Pu1": [3.59, -3.59], "Pu2": [3.59, -3.59]}, "with_spin_orbit": {"sizes_of_spin_moments_μB": {"Pu": 3.42}}, "without_it_on_the_same_k_points": {"sizes_of_spin_moments_μB": {"Pu": 3.59}}, "list_of_orders_from_another_structure_or_filling": [{"order": "spins opposed in half of the Pu1–Pu1 pairs at 3.80 Å, all at 3.82 Å, none of the Pu1–Pu2 pairs at 5.35 Å and none of the Pu2–Pu2 pairs at 5.40 Å", "energy_meV_per_magnetic_atom": -157}, {"order": "spins opposed in half of the Pu1–Pu1 pairs at 3.80 Å, all at 3.82 Å, none of the Pu1–Pu2 pairs at 5.35 Å and 1/5 of the Pu2–Pu2 pairs at 5.40 Å", "energy_meV_per_magnetic_atom": -156}, {"order": "spins opposed in half of the Pu1–Pu1 pairs at 3.80 Å, half at 3.82 Å, all of the Pu1–Pu2 pairs at 5.35 Å and 4/5 of the Pu2–Pu2 pairs at 5.40 Å", "energy_meV_per_magnetic_atom": -150}, {"order": "the ground state's order (spins opposed in all of the Pu1–Pu1 pairs at 3.80 Å, none at 3.82 Å, none of the Pu1–Pu2 pairs at 5.35 Å and 1/5 of the Pu2–Pu2 pairs at 5.40 Å)", "energy_meV_per_magnetic_atom": -11.4}, {"order": "parallel spins", "energy_meV_per_magnetic_atom": 0}]}, "ground_state": {"method": "r²SCAN", "program": "dft", "energy_above_hull_meV_per_atom": 9}, "notes_on_the_results": {"notes": ["By their coarse meshes of k-points, the list's energies can be several meV off.", "The magnetic order is undecided, since the states that were compared may fill their orbitals differently. The values are for the one that ends lowest. Spins are opposed in all of the Pu1–Pu2 pairs at 3.83 Å and in all of the Pu1–Pu1 pairs at 3.84 Å. The spins form alternating (001) layers, 2.7 to 5.4 Å apart.", "This is the lowest state found from 22 collinear starts. The list's distances and energies, per Pu, are from rougher runs with fewer k-points, on the structure to which parallel spins first relaxed. With the two compared states relaxed and with the full k-points, this state lies 28 meV per Pu below parallel spins. The order that is lowest in the list ends 46 meV per Pu above this one. The list leaves out further states, from −150 up. In the list, the states at −11.4 and 0 are metals.", "The starting structure's symmetry leaves electrons in a partly filled degenerate level, which this order's lower symmetry splits. Parallel spins weren't found with it split alike, so the difference between the two isn't a coupling of spins alone.", "Spin–orbit coupling, which the search of orders leaves out, splits an f shell's levels by itself, so the real crystal may gain nothing by distorting.", "A distortion to a lower symmetry strains the crystal by up to 0.3% and shifts atoms by up to 0.05 Å, which is averaged out in the structure that is given. Before that averaging, Pu2 has 8 O at 2.32 to 2.37 Å; Pu1 has 8 O at 2.32 to 2.37 Å.", "The list is from before parallel spins gained 166 meV per Pu, so its differences hold much of that gain, and aren't couplings of the spins."]}}